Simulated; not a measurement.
{"formula": "SrNp2F11", "space_group": "Ibam", "property": "Bader charges", "method": {"name": "r²SCAN+U (U = 1 eV on Np), with Bader's analysis of the density", "program": "our DFT code", "known_error": "In our tests on over 100 crystals, our DFT code's and VASP's mean charges of an element differed by 0.01 e in the median, and by about 0.3 e at most, in perchlorates, where our DFT code's match a calculation with all the electrons."}, "notes": ["A Bader charge is not an oxidation state: in a salt it's usually smaller, and in an alloy it also counts how the atoms share the space.", "Our own script averages the atoms' charges, and gives any maximum of the density on a bond between two like atoms of a non-metal or metalloid to those atoms.", "Electrons between the atoms, as in an electride, count as an atom's unless the density has a maximum there.", "The values leave out spin–orbit coupling.", "The remaining notes are on the crystal's structure and ground state.", "The ground state's moments on neptunium are the spins alone, without the orbital moments that spin–orbit coupling brings. The real moments on neptunium, and their order, may be quite different, or they may vanish.", "r²SCAN+U can choose the wrong magnetic order, or give one to a crystal that really has none."], "caution": "The crystal's structure or ground state is in some doubt; see the notes after the results.", "structure": {"cell": {"a": 8.434, "b": 10.522, "c": 11.412}, "sites": [["Sr", "4a", 0, 0, 0.25], ["Np", "8j", 0.1478, 0.3194, 0], ["F", "4d", 0.5, 0, 0], ["F", "8j", 0.1326, 0.7136, 0], ["F", "16k", 0.0911, 0.1862, 0.1326], ["F", "16k", 0.2338, 0.0743, 0.3692]], "relaxed_in": "r²SCAN+U (U = 1 eV on Np)", "starting_structure": "a calculated one from the Alexandria database"}, "values": {"mean_charges_e": {"Sr": 1.77, "Np": 2.99, "F": -0.71}, "mean_basin_volumes_Å3": {"Sr": 16.6, "Np": 15.4, "F": 16.2}}, "ground_state": {"method": "r²SCAN+U", "program": "our DFT code", "energy_above_hull_meV_per_atom": 57, "magnetic_order": "ferromagnetic", "kind_of_order_is_decided_in_this_method": false}, "notes_on_the_results": {"notes": ["The basins leave out 11% of the cell, where the density is under 0.001 electrons per bohr³.", "The remaining notes are on the crystal's structure and ground state.", "The magnetic order is undecided, since the lowest states are too close to rank with confidence.", "The ground state's Fermi level lies about 0.2 eV above a gap of about 0.7 eV, with 2 electrons between them for every 28 atoms, and about 0.2 eV below a gap of about 1.1 eV, with 2 holes between them for every 28 atoms.", "The crystal comes out as a metal with its U, which suits insulators: a U favours moments, and an order of charges or orbitals that would open a gap can be missed."]}, "run_times": {"this_property": ["Our DFT code, r²SCAN+U single point with Bader charges (28 atoms, 256 k-points, spin-polarised): 3.0 min on 16 vCPUs (Intel Xeon)."]}}